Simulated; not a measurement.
{"material": "amorphous SiO₂/largely crystalline HfO₂ with an oxide layer of 50% B and 50% Ra", "family": "dipole layers between amorphous silica and largely crystalline hafnia", "design": {"dopant": "Ra", "codopant": "B", "share": 50}, "added_cations_1e14_per_cm2": {"B": 3.63, "Ra": 3.63}, "method": "Learned potentials made this structure. NEP89 quenched the two films, and PET-MAD relaxed them, and then, with every mass set to 25 u, melted the middle of the stack at 5000 K, held it at 3200 K for 4.5 ps, cooled it to 1400 K in 9 ps and then to 100 K, and relaxed it. r²SCAN at 500 eV (PAW, Γ point, dipole correction) then relaxed it for up to 12 steps, towards 0.12 eV/Å. Atoms tagged 0 stayed where the potentials put them, and those tagged 2 moved as one body. The undoped stacks' and crystalline oxides' values were calculated beforehand in the DFT code, with the same PAW files. A threshold shift is the vacuum step of a blank, which is the same stack with a layer of HfO₂, less this stack's.", "check_against_measurements": "This method missed its check: for six elements, differences between mean shifts were 0.32 V off, where 0.25 was allowed and predicting no change gives 0.44. That supports a large change's direction, and not its size. The other quantities are unchecked. No measured shift was compared for B. No measured shift was compared for Ra.", "limits": "There is no silicon channel, gate metal or fixed charge, and the layer was put at the interface by hand. The potentials have no explicit long-range electrostatics. PET-MAD's energies favour large dipoles more than r²SCAN's do, so it probably exaggerates differences between layers. The slab's free faces can set its gap. The melt's height is fixed by an assumed volume for each oxide, which the added thickness mostly repeats.", "note": "This is one small glass. Its step scatters from glass to glass by 0.6 to 1.2 V, depending on the layer, so only the mean of many is a prediction. A state's shares are as the DFT code divides it among the atoms, and another division would give other shares.", "zero_of_the_shifts": "The blank only adds HfO₂ to HfO₂, which should shift nothing, yet its vacuum step lies 0.26 ± 0.05 V from that of the stack with no layer, for an unknown cause. So the zero of these shifts is unsure by about that much, and those from the blank were mostly more negative than the measured ones.", "threshold_shift_of_all_cells_V": {"mean": -0.933, "standard_error": 0.08, "cells": 128, "mean_from_the_stack_with_no_layer": -0.669}, "r2SCAN": {"vacuum_step_hafnia_less_silica_eV": -1.348, "slab_gap_eV": 3.676, "highest_filled_state_shares": {"O": 0.91, "Si": 0.05, "Hf": 0.0, "B": 0.0, "Ra": 0.04}, "lowest_empty_state_shares": {"O": 0.55, "Si": 0.06, "Hf": 0.15, "B": 0.01, "Ra": 0.22}, "threshold_shift_V": 0.203, "largest_force_left_eV_per_angstrom": 0.112, "dopants": {"B": {"effective_coordination_number": 2.97, "oxygen_bond_angstrom": 1.37, "share_of_its_oxygens_on_Si": 0.58, "share_of_its_oxygens_on_Hf": 0.42}, "Ra": {"effective_coordination_number": 5.08, "oxygen_bond_angstrom": 2.786, "share_of_its_oxygens_on_Si": 0.45, "share_of_its_oxygens_on_Hf": 0.59}}, "Si_O_Si_bridges": 41, "oxygens_on_one_Si": 13, "O_O_bonds": 0}, "structure_from_the_learned_potentials": {"cell_angstrom": [10.5, 10.5, 29.0], "elements": "O O O O O O O O O Si O O Si Si O Si Si Si O O O O O O O Si O O O O O Si O O O O O O O O O O Si Si Si O Si O O O Si O O O Si Si O O Si Si Si O Si O Si Si O O Si O Si Si O Hf O O Hf Hf Hf O O Hf Hf O O O O Hf O O O O Hf Hf Hf Hf Hf O O O O Hf Hf O O O Hf O Hf O O O Hf Hf O O Hf O O Hf O Hf O O O Hf Hf O O O O O O Hf O O O O O O O O O O O B Ra O Ra O B B O O O O O B O Ra O Ra", "tags": "011011101101010001010010001001110010000111001101111111010001000001001111211122121221111211221111112221122222122211212222221212211111221222121111111111111111111111", "positions_angstrom": [[2.528, 2.356, 7.689], [5.851, 8.554, 10.582], [7.276, 10.394, 9.364], [9.384, 2.866, 5.416], [2.981, 2.169, 12.07], [8.934, 3.375, 11.795], [0.456, 9.359, 12.836], [5.701, 1.542, 8.074], [6.754, 2.119, 10.528], [2.284, 7.357, 9.899], [9.777, 0.232, 5.686], [2.384, 5.925, 10.534], [1.121, 2.605, 8.463], [0.525, 9.364, 11.204], [4.651, 5.591, 5.146], [5.046, 5.304, 8.301], [5.757, 1.38, 6.461], [8.878, 10.44, 9.428], [10.267, 6.33, 7.502], [9.156, 1.552, 9.746], [6.161, 8.542, 7.804], [0.676, 4.146, 8.306], [1.448, 0.423, 14.719], [8.3, 8.687, 6.134], [2.06, 7.514, 8.287], [2.782, 2.344, 6.07], [4.262, 9.526, 12.514], [6.246, 7.569, 5.361], [6.214, 5.723, 7.269], [0.858, 7.935, 10.603], [3.32, 8.562, 10.217], [8.014, 6.127, 10.552], [2.756, 3.814, 5.382], [6.211, 10.37, 5.987], [9.25, 5.29, 9.808], [10.495, 1.789, 7.622], [9.468, 9.701, 8.14], [2.093, 6.323, 5.977], [4.251, 1.66, 5.848], [4.765, 0.342, 10.235], [1.282, 2.416, 10.065], [9.526, 9.767, 10.733], [6.706, 8.83, 6.307], [8.045, 3.649, 6.003], [4.487, 9.368, 10.97], [4.959, 3.927, 11.81], [3.29, 5.213, 5.965], [9.324, 0.304, 14.317], [1.634, 0.012, 10.83], [4.877, 6.688, 9.123], [3.991, 3.203, 12.89], [5.348, 4.199, 9.45], [0.519, 1.523, 12.556], [8.513, 7.047, 11.8], [1.117, 7.121, 7.016], [8.309, 2.439, 10.773], [1.428, 1.684, 5.422], [7.371, 4.934, 5.174], [9.78, 4.975, 8.268], [1.673, 1.542, 11.366], [6.162, 5.963, 5.663], [6.855, 2.518, 6.026], [9.676, 9.382, 6.57], [8.59, 4.231, 7.442], [10.389, 1.69, 5.99], [6.086, 7.766, 9.203], [3.717, 4.89, 7.495], [0.492, 8.458, 6.324], [0.264, 0.29, 13.587], [7.544, 7.081, 9.355], [6.059, 0.962, 9.531], [8.359, 9.598, 14.938], [3.578, 9.0, 23.854], [5.293, 6.635, 16.416], [4.371, 5.407, 15.108], [2.104, 5.533, 17.714], [1.829, 2.599, 23.423], [1.83, 7.848, 23.421], [8.841, 6.494, 19.571], [7.081, 6.559, 23.79], [2.962, 4.396, 13.475], [3.578, 5.184, 22.323], [5.33, 7.847, 23.422], [10.479, 10.453, 20.109], [0.143, 2.374, 19.283], [6.874, 7.845, 16.706], [5.721, 8.342, 19.013], [0.083, 10.434, 22.323], [8.682, 8.381, 18.854], [5.35, 0.241, 18.031], [0.077, 3.75, 23.847], [5.328, 9.314, 22.034], [1.885, 1.34, 19.731], [3.834, 9.275, 18.55], [5.181, 6.51, 19.75], [8.524, 6.631, 16.082], [5.33, 1.46, 19.727], [7.013, 2.539, 19.188], [0.08, 6.56, 23.79], [3.581, 1.31, 23.796], [1.83, 4.063, 22.032], [10.455, 9.566, 18.232], [1.568, 7.018, 16.443], [8.832, 9.318, 22.03], [1.832, 1.337, 21.842], [8.833, 6.589, 21.836], [8.829, 2.597, 23.416], [0.08, 9.001, 23.848], [8.689, 1.479, 19.711], [7.077, 3.748, 23.843], [5.326, 1.335, 21.836], [7.081, 1.308, 23.787], [7.117, 9.483, 17.912], [1.89, 6.278, 19.592], [5.329, 6.586, 21.838], [1.338, 9.064, 16.223], [5.328, 2.598, 23.417], [8.829, 4.066, 22.028], [8.835, 1.338, 21.834], [0.079, 5.183, 22.321], [1.832, 6.585, 21.838], [7.08, 10.432, 22.321], [8.674, 0.357, 18.078], [3.58, 3.751, 23.849], [3.888, 8.143, 16.772], [7.079, 5.183, 22.321], [3.58, 10.433, 22.327], [8.758, 5.585, 17.846], [7.061, 5.75, 20.166], [7.068, 0.16, 20.184], [3.53, 2.35, 19.186], [3.332, 7.719, 19.634], [1.832, 9.312, 22.03], [8.831, 7.85, 23.418], [10.488, 6.025, 15.954], [3.579, 6.558, 23.793], [0.08, 1.309, 23.793], [5.327, 4.064, 22.027], [3.577, 5.288, 20.241], [7.08, 8.999, 23.847], [3.763, 0.05, 20.257], [5.188, 5.544, 17.986], [0.062, 5.525, 20.16], [9.184, 8.69, 16.029], [7.948, 8.644, 13.619], [8.396, 7.385, 13.169], [0.572, 5.328, 12.232], [0.345, 0.601, 16.803], [6.058, 3.271, 16.524], [6.909, 5.492, 15.751], [5.683, 4.426, 10.775], [3.222, 5.421, 14.397], [8.807, 6.466, 14.041], [2.282, 6.378, 14.618], [6.819, 5.163, 11.062], [2.014, 10.252, 18.493], [7.108, 10.263, 15.746], [1.06, 10.361, 15.948], [0.752, 7.662, 18.416], [0.341, 3.526, 16.939], [4.708, 2.438, 14.101], [4.404, 10.351, 14.678]]}, "structure_after_r2SCAN": {"cell_angstrom": [10.5, 10.5, 29.0], "elements": "O O O O O O O O O Si O O Si Si O Si Si Si O O O O O O O Si O O O O O Si O O O O O O O O O O Si Si Si O Si O O O Si O O O Si Si O O Si Si Si O Si O Si Si O O Si O Si Si O Hf O O Hf Hf Hf O O Hf Hf O O O O Hf O O O O Hf Hf Hf Hf Hf O O O O Hf Hf O O O Hf O Hf O O O Hf Hf O O Hf O O Hf O Hf O O O Hf Hf O O O O O O Hf O O O O O O O O O O O B Ra O Ra O B B O O O O O B O Ra O Ra", "tags": "011011101101010001010010001001110010000111001101111111010001000001001111211122121221111211221111112221122222122211212222221212211111221222121111111111111111111111", "positions_angstrom": [[2.528, 2.356, 7.689], [5.901, 8.517, 10.573], [7.292, 10.373, 9.33], [9.384, 2.866, 5.416], [3.102, 1.867, 11.85], [8.937, 3.244, 11.933], [0.54, 9.24, 12.755], [5.701, 1.542, 8.074], [6.82, 2.093, 10.48], [2.364, 7.308, 9.879], [9.777, 0.232, 5.686], [2.567, 5.873, 10.474], [1.121, 2.605, 8.463], [0.501, 9.217, 11.132], [4.651, 5.591, 5.146], [5.046, 5.304, 8.301], [5.757, 1.38, 6.461], [8.882, 10.35, 9.468], [10.267, 6.33, 7.502], [9.241, 1.417, 9.888], [6.161, 8.542, 7.804], [0.676, 4.146, 8.306], [1.668, 0.188, 14.63], [8.3, 8.687, 6.134], [2.06, 7.514, 8.287], [2.782, 2.344, 6.07], [4.277, 9.427, 12.488], [6.246, 7.569, 5.361], [6.214, 5.723, 7.269], [0.911, 7.78, 10.605], [3.349, 8.563, 10.169], [8.025, 6.048, 10.531], [2.756, 3.814, 5.382], [6.211, 10.37, 5.987], [9.262, 5.206, 9.812], [10.495, 1.789, 7.622], [9.468, 9.701, 8.14], [2.093, 6.323, 5.977], [4.251, 1.66, 5.848], [4.818, 0.298, 10.229], [1.275, 2.4, 10.061], [9.463, 9.531, 10.716], [6.706, 8.83, 6.307], [8.045, 3.649, 6.003], [4.527, 9.32, 10.954], [5.042, 3.702, 11.73], [3.29, 5.213, 5.965], [9.523, 0.154, 14.342], [1.496, -0.083, 10.633], [4.896, 6.68, 9.121], [4.117, 2.819, 12.73], [5.375, 4.163, 9.399], [0.639, 1.405, 12.54], [8.549, 6.955, 11.753], [1.117, 7.121, 7.016], [8.359, 2.346, 10.848], [1.428, 1.684, 5.422], [7.371, 4.934, 5.174], [9.78, 4.975, 8.268], [1.693, 1.397, 11.26], [6.162, 5.963, 5.663], [6.855, 2.518, 6.026], [9.676, 9.382, 6.57], [8.59, 4.231, 7.442], [10.389, 1.69, 5.99], [6.121, 7.736, 9.192], [3.717, 4.89, 7.495], [0.492, 8.458, 6.324], [0.438, 0.146, 13.553], [7.561, 7.01, 9.33], [6.085, 0.941, 9.514], [8.576, 9.406, 14.918], [3.862, 8.278, 23.594], [5.624, 6.088, 16.182], [4.686, 4.95, 14.817], [2.454, 5.053, 17.447], [2.113, 1.878, 23.164], [2.114, 7.126, 23.162], [9.107, 5.799, 19.324], [7.365, 5.837, 23.531], [3.068, 3.938, 13.391], [3.862, 4.462, 22.064], [5.614, 7.126, 23.163], [10.799, 9.793, 19.872], [0.394, 1.776, 19.189], [7.077, 7.482, 16.337], [6.037, 7.593, 18.719], [0.367, 9.713, 22.063], [8.983, 7.645, 18.516], [5.577, -0.437, 17.832], [0.361, 3.028, 23.588], [5.612, 8.593, 21.774], [2.143, 0.684, 19.472], [4.132, 8.588, 18.406], [5.478, 5.769, 19.475], [8.836, 6.288, 15.943], [5.606, 0.826, 19.472], [7.303, 1.879, 19.005], [0.364, 5.839, 23.53], [3.865, 0.588, 23.536], [2.114, 3.342, 21.772], [10.746, 8.983, 17.955], [1.956, 6.63, 16.24], [9.116, 8.597, 21.77], [2.116, 0.615, 21.582], [9.117, 5.868, 21.576], [9.113, 1.876, 23.157], [0.364, 8.28, 23.588], [9.008, 0.885, 19.508], [7.361, 3.026, 23.584], [5.61, 0.614, 21.576], [7.365, 0.587, 23.527], [7.404, 8.941, 17.753], [2.202, 5.679, 19.346], [5.613, 5.865, 21.579], [1.542, 8.688, 15.966], [5.612, 1.876, 23.158], [9.113, 3.345, 21.769], [9.119, 0.617, 21.574], [0.363, 4.462, 22.062], [2.116, 5.864, 21.579], [7.364, 9.71, 22.062], [8.998, -0.265, 17.929], [3.864, 3.029, 23.59], [4.048, 7.487, 16.602], [7.363, 4.462, 22.062], [3.864, 9.711, 22.068], [9.029, 4.95, 17.581], [7.355, 5.012, 19.932], [7.337, -0.554, 19.915], [3.806, 1.678, 18.968], [3.702, 7.041, 19.533], [2.116, 8.59, 21.77], [9.115, 7.129, 23.159], [10.79, 5.724, 15.8], [3.863, 5.837, 23.534], [0.364, 0.587, 23.534], [5.611, 3.343, 21.768], [3.853, 4.581, 19.971], [7.364, 8.278, 23.587], [4.05, -0.621, 20.038], [5.549, 4.891, 17.68], [0.36, 4.866, 19.861], [9.402, 8.453, 15.984], [8.144, 8.531, 13.575], [8.59, 7.297, 13.103], [0.754, 5.21, 12.195], [0.726, 0.243, 16.787], [6.474, 2.723, 15.964], [7.294, 5.103, 15.474], [5.726, 4.306, 10.729], [3.48, 4.994, 14.202], [9.154, 6.404, 13.921], [2.604, 6.011, 14.401], [6.834, 5.078, 11.041], [2.35, 9.59, 18.264], [7.332, 10.056, 15.719], [1.323, 10.031, 15.825], [1.174, 7.157, 18.243], [0.577, 3.216, 16.909], [4.895, 2.006, 13.861], [4.575, 9.944, 14.772]]}, "run_times": ["melt and quench of 2 cells with the learned potential PET-MAD, 64 runs (162 atoms): 3,363 to 5,382 s each on 4 vCPUs (AMD EPYC).", "r²SCAN relaxation, 128 runs (162 atoms): 277 to 1,927 s each on 16 vCPUs (AMD EPYC, Intel Xeon).", "HSE06 single point, 4 runs (162 atoms): 402 to 919 s each on 16 vCPUs (AMD EPYC, Intel Xeon)."]}